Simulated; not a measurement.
{"formula": "Pd3B", "space_group": "Pnma", "property": "surface energy and work function", "of": {"face": "(0 1 0)", "termination": "Pd, with PdB at 1.36 Å beneath it as cut"}, "method": {"name": "r²SCAN on a slab", "program": "dft", "known_error": "In our r²SCAN tests, work functions were 0.2 eV too low on average and up to 0.7 (37 faces of 16 crystals), and five elements' mean surface energies within 21% of measurement; compounds' are untested."}, "notes": ["The surface stress is rough: in our test on one face of a metal, it went from 0.8 to 1.9 N/m with the mesh and the thickness.", "The cut breaks 52.5 Pd–Pd (2.78 to 2.90 Å) and 15.0 Pd–B (2.75 Å) bonds per nm², for the two new faces together.", "The slab is bare and stoichiometric. A learned potential (PET-OMat) chose its cut and starting positions, from which r²SCAN relaxed it. A reconstruction may have been missed, and no other thickness was tried."], "values": {"surface_energy_J_per_m2": 1.57, "work_function_eV": 4.3, "tensile_surface_stress_averaged_over_directions_N_per_m": 1.9, "outer_atoms_move_out_from_slab_middle_A": {"Pd": -0.07}}, "structure": {"cell": {"a": 5.483, "b": 7.629, "c": 4.862}, "sites": [["Pd", "4c", 0.0387, 0.25, 0.1587], ["Pd", "8d", 0.1791, 0.0718, 0.6762], ["B", "4c", 0.3886, 0.25, 0.9349]], "relaxed_in": "r²SCAN", "starting_structure": "a measured one from the Crystallography Open Database", "slab": {"atoms": 32, "thickness_A": 15.3, "surface_cell": {"a": 4.86, "b": 5.48, "gamma": 90.0}}}, "ground_state": {"method": "r²SCAN", "program": "dft", "energy_above_hull_meV_per_atom": 0, "magnetic_order": "none"}, "run_times": {"this_property": ["The learned potential PET-OMat, first guess at the structure, which DFT may not use (16 atoms): 11 s on 4 vCPUs (AMD EPYC).", "The learned potential PET-OMat, screening and relaxations of candidate slabs, 3 runs (at most 112 atoms): from 53 s (1 face) to 4.9 min (13 faces) on 16 vCPUs, summing to 7.5 min.", "r²SCAN relaxation in a fixed cell, 3 runs (cell with vacuum): from 38 s (48 atoms, 35 k-points, 5 steps) to 47 s (32 atoms, 56 k-points, 4 steps) on 16 vCPUs, summing to 2.1 min.", "r²SCAN single point, 6 runs: from 19 s (16 atoms, 1,152 k-points) to 59 s (48 atoms, 80 k-points, cell with vacuum) on 16 vCPUs, summing to 3.8 min.", "Together these used 3.6 vCPU-hours.", "These runs were for 3 cuts of its faces together."]}}